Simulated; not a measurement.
{"formula": "Mn3Pt12Sb", "space_group": "P4/mmm", "property": "relaxed structure and formation energy", "method": {"name": "r²SCAN", "program": "our DFT code", "known_error": "On magnetic metals in our tests, it missed measured formation enthalpies by 0.08 eV per atom and volumes by 2% on average. Its competing phases and elements may have used any of our builds. Put on one zero, their energies agreed within 0.13 meV per atom in nine of ten, but about one magnetic run in fifty ended in another state."}, "notes": ["A learned potential took the relaxation's first steps, and DFT finished it. No distortion of lower symmetry was looked for, except any that an order of spins or orbitals brings, so the crystal may be unstable against one.", "The values with spin–orbit coupling rest on a further run, with no atom moved and the spins started along c. All the others leave it out. In our tests on six compounds, our DFT code and VASP differed by 0.01 eV per atom on average in the coupling's effect on the formation energy.", "The hull is built from a list of measured and predicted phases of these elements, in the same method. Most of those were relaxed by a learned potential and then loosely by DFT, which in a few left the potential's cell as it was.", "In our tests the cohesive energies of 22 transition metals missed by 0.4 eV per atom on average, and a compound carries its elements' errors in proportion.", "The states at the Fermi level are averaged over about 0.1 eV.", "A label such as Mn1 counts that element's sites, in the structure's order.", "The formation energy is relative to antiferromagnetic δ-Mn (lower in r²SCAN than its usual form), fcc Pt and rhombohedral Sb.", "Our list of phases has no other structure of this formula, so none was compared.", "r²SCAN can give a metal moments that are too large, or that the real one lacks, and can choose the wrong order."], "caution": "Some of these results are doubtful; see the notes after them.", "structure": {"cell": {"a": 3.94, "c": 15.841}, "sites": [["Mn", "1a", 0, 0, 0], ["Mn", "2g", 0, 0, 0.2432], ["Pt", "1c", 0.5, 0.5, 0], ["Pt", "1d", 0.5, 0.5, 0.5], ["Pt", "2h", 0.5, 0.5, 0.2452], ["Pt", "4i", 0, 0.5, 0.1221], ["Pt", "4i", 0, 0.5, 0.3672], ["Sb", "1b", 0, 0, 0.5]], "relaxed_in": "r²SCAN", "before_relaxation": {"source": "a calculated one from the Alexandria database", "space_group": "P4/mmm", "cell": {"a": 3.965, "c": 15.92}, "sites": [["Mn", "1a", 0, 0, 0], ["Mn", "2g", 0, 0, 0.2432], ["Pt", "1c", 0.5, 0.5, 0], ["Pt", "1d", 0.5, 0.5, 0.5], ["Pt", "2h", 0.5, 0.5, 0.2446], ["Pt", "4i", 0, 0.5, 0.1218], ["Pt", "4i", 0, 0.5, 0.3665], ["Sb", "1b", 0, 0, 0.5]]}}, "values": {"formation_energy_eV_per_atom": -0.434, "energy_above_hull_meV_per_atom": 24, "cohesive_energy_eV_per_atom": 5.46, "band_gap_eV": 0.0, "states_at_fermi_level_per_eV_per_atom": 0.69, "unenhanced_sommerfeld_coefficient_mJ_per_K2_per_mol_of_atoms": 1.62, "density_g_per_cm3": 17.74, "volume_Å3_per_atom": 15.37, "magnetic_order": "antiferromagnetic", "kind_of_order_is_decided_in_this_method": false, "net_moment_μB_per_formula_unit": 0.0, "formation_energy_with_spin_orbit_eV_per_atom": -0.407, "band_gap_with_spin_orbit_eV": 0.0, "states_at_fermi_level_with_spin_orbit_per_eV_per_atom": 0.67, "dimensions_of_bonding": 3, "is_polar": false, "nearest_neighbours_Å": {"Mn–Pt": 2.75, "Pt–Pt": 2.76, "Pt–Sb": 2.79}, "neighbours": {"Mn1 and Mn2": "12 Pt at 2.75 to 2.79 Å [cuboctahedron]", "Pt1 and Pt3": "8 Pt at 2.76 to 2.77 Å and 4 Mn at 2.79 Å [cuboctahedron]", "Pt2": "4 Sb at 2.79 Å and 8 Pt at 2.88 Å [cuboctahedron]", "Pt4": "4 Mn (2 at 2.75 and 2 at 2.76 Å) and 8 Pt (2 at 2.76, 2 at 2.77 and 4 at 2.79 Å) [cuboctahedron]", "Pt5": "8 Pt (2 at 2.76, 4 at 2.79 and 2 at 2.88 Å), 2 Mn at 2.78 Å and 2 Sb at 2.88 Å [cuboctahedron]", "Sb": "12 Pt (4 at 2.79 and 8 at 2.88 Å) [cuboctahedron]"}, "shortest_distances_of_other_pairs_Å": {"Mn–Mn": 3.85, "Sb–Sb": 3.94}, "lowest_mixture_of_other_formulas": [{"formula": "MnPt5Sb", "space_group": "P4/mmm", "share_of_atoms": 0.438, "formation_energy_eV_per_atom": -0.452, "structure_is_from": "OQMD"}, {"formula": "MnPt3", "space_group": "Pm-3m", "share_of_atoms": 0.375, "formation_energy_eV_per_atom": -0.515, "structure_is_from": "the Materials Project"}, {"formula": "MnPt5", "space_group": "Cmmm", "share_of_atoms": 0.188, "formation_energy_eV_per_atom": -0.357, "structure_is_from": "Alexandria"}], "energy_above_that_mixture_meV_per_atom": 24}, "notes_on_the_results": {"notes": ["The relaxed crystal is itself among the listed phases, one from Alexandria.", "The magnetic order is undecided, since the lowest states are too close to rank with confidence."]}, "run_times": {"relaxation_and_ground_state": ["The learned potential PET-OMat, first guess at the structure, which DFT may not use (16 atoms): 12 s on 4 vCPUs (AMD EPYC).", "Our DFT code, r²SCAN single point, 4 runs (16 atoms, spin-polarised): from 23 s (32 k-points) to 35 s (196 k-points, light settings) on 4 vCPUs (Intel Xeon), summing to 1.9 min.", "Our DFT code, r²SCAN single point, 17 runs (spin-polarised): from 9 s (16 atoms, 200 k-points, light settings) to 1.7 min (64 atoms, 64 k-points, light settings) on 16 vCPUs (AMD EPYC), summing to 9.9 min.", "Our DFT code, r²SCAN relaxation, 4 runs (spin-polarised): from 16 s (16 atoms, 196 k-points, 5 steps) to 2.3 min (32 atoms, 576 k-points, 4 steps) on 16 vCPUs (AMD EPYC), summing to 4.5 min.", "Our DFT code, r²SCAN single point with band energies (32 atoms, 576 k-points, bands at 77 k-points, spin-polarised): 2.7 min on 16 vCPUs (AMD EPYC).", "Our DFT code, r²SCAN single point with density of states (32 atoms, 64 k-points, 512-point k-mesh for the density of states, spin-polarised): 63 s on 16 vCPUs (AMD EPYC).", "Our DFT code, r²SCAN+SOC single point with density of states (32 atoms, 64 k-points, 512-point k-mesh for the density of states): 3.9 min on 16 vCPUs (AMD EPYC).", "Together these used 6.0 vCPU-hours."]}}